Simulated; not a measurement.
{"subject": "A step of wet etching: the Si–Ge bond of SiH₂(OH)–GeH₃, attacked in water by H₂O₂, as an oxidant, with 3 further water molecules", "context": "The cluster is a free molecule that stands for one site of SiGe, with no lattice to hold it. The etchant is met in peroxide baths. Clusters and etchants are crossed systematically, so this needn't be a workable etch, and one step's rate isn't a film's etch rate.", "cluster_smiles": "O[SiH2:1][GeH3:2]", "etchant_smiles": "[OH:3][OH:4]", "numbered_atoms": "1 is the centre, 2 leaves it, and 3 or an atom like it attacks, and parts from 4. Protons on N, O, S and halogens are free to move, so the names are of the starting forms.", "total_charge": 0, "method": {"search": "A learned potential (OrbMol-v2), with a correction for the solvent that we fitted to DFT, searched at random for the complexes, intermediates and saddles, with protons passing directly or by way of the other molecules. It kept only paths on which the named etchant breaks the named bond, though a water may bind the centre too, and which leave the cluster's other bonds whole. So an attack by another of the molecules, on another bond or on a capping group may be faster. Most of that search ran on a quicker network that we taught to copy the potential, which then refined the lowest. All structures are closed shells, so no path by way of radicals, or of the solid's own electrons and holes, was searched.", "structures_and_vibrations": "B3LYP-D4 in PySCF, in a C-PCM continuum of water with SMD's radii (but at least 2 Å for metals), then converged the lowest candidates, followed each saddle downhill to both its ends by relaxations in short steps, and gave the vibrations, by differences of its forces. Its basis is def2-SVP on H to F, and def2-TZVP on heavier atoms without the main groups' f functions, with diffuse functions on N, chalcogens and halogens. Every structure, vibration and energy here is from DFT or beyond. ", "energies": "Final energies are single points by PySCF, in the def2-TZVPD basis with density fitting, in SMD's continuum of water at 25 °C, with SMD18's radii for Br and I and at least 2 Å for each metal. Elements past Kr have def2's scalar-relativistic core potentials, and there is no other relativity, no spin–orbit coupling and no counterpoise correction. The second continuum is C-PCM, with 1.2 times the van der Waals radii (1.32 Å for H, and at least 2.4 Å for metals) and no surface tensions. The values in a vacuum are on the same structures. There most ions with two or more negative charges don't bind their last electrons, which only the basis holds in. CCSD(T) is a composite estimate of its basis limit in a vacuum, with ωB97M-V's solvation energy added: Hartree–Fock in quadruple zeta, MP2's correlation extrapolated from triple and quadruple zeta (both by PySCF), and Psi4's DLPNO-CCSD(T) less its local MP2 in triple zeta, with its normal cut-offs, but for a tight one on pairs and looser ones on triples. The bases are jun-cc-pV(n+d)Z for H, B to F and Al to Cl, cc-pwCVnZ for the d block, and aug-cc-pwCVnZ less its highest diffuse shell for the heavier p block, with core potentials from Cu on. The d block's outer cores and the heavier p block's d shells are correlated, and other cores are frozen. On 14 small reactions of ours, the local approximation was 0.014 eV (0.6% of their mean size) from canonical CCSD(T) on average, and at most 0.04 eV (3%), and bound every complex a little too weakly.", "charges_and_bond_orders": "Charges, Wiberg's bond orders (both in intrinsic atomic orbitals) and frontier levels are ωB97M-V's in SMD. Atoms are numbered by their lines in that point's own structure, and angles are in degrees.", "free_energies": "A free energy adds to each method's energy the zero-point and thermal terms of a rigid rotor and harmonic oscillator, with Grimme's free-rotor entropy for soft modes, at 1 mol/L. Each state is the lowest arrangement that was found for it, with no symmetry number or entropy of conformers, so values are for one bond. Changes of conformer and of hydrogen bonds, the moves of protons away from an intermediate's centre or within the reactants' and products' complexes, and a metal's uptake of water are all taken to be fast.", "barriers_and_rates": "The barrier is the largest rise in free energy along the path, from the separate reactants, their complex, or any intermediate that is reached before that rise's top. B3LYP-D4, with estimated thermal terms, judges which minima off the path are so reached. But where such a minimum seemed deep enough to raise the barrier, and its way in lay within about 30 kJ/mol of that top, ωB97M-V at 25 °C settles it for all methods. Every method's barrier is along the path that is lowest by ωB97M-V, which needn't be its own lowest. Rates are Eyring's, with no tunnelling or recrossing. The continuum is that of pure water at 25 °C at every temperature, which is a rough stand-in for a hot or concentrated bath, and its own entropy is counted in the energy. Bringing molecules together costs a gas's entropy here, so a barrier from the separate reactants probably grows too fast with temperature, by roughly 15 kJ/mol in 100 K, and these rates give no reliable activation energy."}, "known_errors": "These calculations missed their check against measurements, in every method. On 31 measured rates of molecules in water, ωB97M-V's barriers are 13 kJ/mol (17%) off on average, which is over a hundredfold in rate. It orders 49 of 53 clearly different pairs of molecules' rates rightly, but its differences are about as far off as the measured ones are large. Against 19 etch rates of Si, Ge and their compounds, each taken as one site's barrier, it's 27 kJ/mol (30%) off, and orders only 16 of 21 clear pairs rightly, so it doesn't predict selectivities. Its 22 activation energies are 30 kJ/mol (51%) too low on average. No molecule tested an oxidation, fluoride's attack on Si, or any bond of Si or Ge but Si–O, and nothing tested HfO₂, ZrO₂, a low-k film or any III–V compound but AlN. For bonds of Ge, ωB97M-V rightly makes SiGe slower than Si in TMAH, but with a barrier 40 kJ/mol (46%) too high. That of Ge in H₂O₂ is 57 (83%) too high, which wrongly makes it slower than Si there, though it really etches far faster. In our oxidations by peroxides, ωB97M-V is on average 14 kJ/mol (about 12% of the barrier) above CCSD(T) at 100 highest saddles whose O–O is over 1.7 Å, by up to 49, but on average level with it at 292 shorter ones. So a barrier with a long O–O is probably too high, and its choice between two mechanisms with unlike O–O lengths is unreliable. The products' complex is the lowest oxidised form that was found, which may lie further steps beyond the last saddle. In our own tests, three new searches in place of the one, with an earlier and less thorough way of following them up, moved 102 barriers by 4 kJ/mol (6%) on average, 13 of them by over 10, and by at most 26. Converging and vibrating the structures again in a triple-zeta basis on every atom moved 21 smaller cases' barriers by 1.2 kJ/mol (1.4%) on average, and by at most 4. The forces leave out the grid's response. Adding it, on a finer grid, moved 34 structures' free energies by 0.3 kJ/mol on average (0.4% of a typical barrier), and by at most 3.", "separate_reactants": {"about": "The zero of every level is the cluster alone at 1 mol/L, and the etchant together with its waters at 1 mol/L, each in the continuum.", "cluster": {"centre": "Si2", "centre's_charge": 0.92, "centre's_neighbours": [{"atoms": "Si2–Ge3", "group": "GeH₃, which leaves", "length_ang": 2.392, "bond_order": 0.96, "charge": 0.18}, {"atoms": "Si2–O1", "group": "OH", "length_ang": 1.669, "bond_order": 0.75, "charge": -0.91, "hydrogen_bonds_accepted": 0, "angle_from_the_leaving_atom": 112}, {"atoms": "Si2–H5", "group": "H", "length_ang": 1.482, "bond_order": 0.93, "charge": -0.16, "angle_from_the_leaving_atom": 111}, {"atoms": "Si2–H6", "group": "H", "length_ang": 1.488, "bond_order": 0.9, "charge": -0.18, "angle_from_the_leaving_atom": 110}], "highest_filled_eV": -9.682, "lowest_empty_eV": 0.951}, "etchant_with_its_waters": {"molecules": "H₂O₂ + 3 H₂O", "highest_filled_eV": -10.452}}, "mechanism": "oxidation in several steps", "lowest_path_found": [{"point": "the reactants' complex", "molecules": "GeSiH₆O + H₂O₂ + 3 H₂O", "free_energy_at_25_C_kJ_per_mol": {"ωB97M-V": 24.8, "PBE0-D3(BJ)": 20.1, "r²SCAN-D4": 18.7, "LC-ωPBE-D3(BJ)": 26.3, "ωB97M-V in C-PCM": 26.2}, "energy_without_thermal_terms_by_ωB97M-V_kJ_per_mol": -34.2, "centre": "Si2", "centre's_charge": 0.91, "centre's_neighbours": [{"atoms": "Si2–Ge3", "group": "GeH₃, which leaves", "length_ang": 2.393, "bond_order": 0.96, "charge": 0.17}, {"atoms": "Si2–O1", "group": "OH", "length_ang": 1.662, "bond_order": 0.75, "charge": -0.9, "hydrogen_bonds_accepted": 1, "angle_from_the_leaving_atom": 112}, {"atoms": "Si2–H10", "group": "H", "length_ang": 1.484, "bond_order": 0.93, "charge": -0.16, "angle_from_the_leaving_atom": 111}, {"atoms": "Si2–H11", "group": "H", "length_ang": 1.489, "bond_order": 0.9, "charge": -0.17, "angle_from_the_leaving_atom": 109}]}, {"point": "saddle 1", "what": "Between the two ends of its descents, Si2–O4 forms, H19 moves from O8 to O7 and H21 moves from O4 to O8.", "unstable_mode_per_cm": "548i", "that_mode_mostly_changes": ["O8–H19", "O7–H19"], "free_energy_at_25_C_kJ_per_mol": {"ωB97M-V": 76.6, "PBE0-D3(BJ)": 69.4, "r²SCAN-D4": 59.4, "LC-ωPBE-D3(BJ)": 74.8, "ωB97M-V in C-PCM": 85.9}, "energy_without_thermal_terms_by_ωB97M-V_kJ_per_mol": 23.6, "note": "By ωB97M-V, with the thermal terms, it lies under a neighbouring minimum, and so is no barrier from that side.", "centre": "Si2", "centre's_charge": 0.92, "centre's_neighbours": [{"atoms": "Si2–Ge3", "group": "GeH₃, which leaves", "length_ang": 2.419, "bond_order": 0.91, "charge": 0.1}, {"atoms": "Si2–O1", "group": "OH", "length_ang": 1.79, "bond_order": 0.53, "charge": -0.92, "hydrogen_bonds_accepted": 1, "angle_from_the_leaving_atom": 94}, {"atoms": "Si2–O4", "group": "O(O)", "length_ang": 1.918, "bond_order": 0.42, "charge": -0.53, "hydrogen_bonds_accepted": 1, "angle_from_the_leaving_atom": 92}, {"atoms": "Si2–H10", "group": "H", "length_ang": 1.491, "bond_order": 0.86, "charge": -0.2, "angle_from_the_leaving_atom": 123}, {"atoms": "Si2–H11", "group": "H", "length_ang": 1.489, "bond_order": 0.9, "charge": -0.19, "angle_from_the_leaving_atom": 115}], "other_changing_bonds": [{"atoms": "O4–H21", "length_ang": 1.558, "bond_order": 0.18}, {"atoms": "O7–H19", "length_ang": 1.182, "bond_order": 0.45}, {"atoms": "O8–H19", "length_ang": 1.241, "bond_order": 0.39}, {"atoms": "O8–H21", "length_ang": 1.026, "bond_order": 0.66}]}, {"point": "intermediate 1", "what": "an adduct", "molecules": "GeSiH₇O₃⁻ + H₃O⁺ + 2 H₂O", "free_energy_at_25_C_kJ_per_mol": {"ωB97M-V": 86.0, "PBE0-D3(BJ)": 79.6, "r²SCAN-D4": 65.3, "ωB97M-V in C-PCM": 88.3}, "energy_without_thermal_terms_by_ωB97M-V_kJ_per_mol": 22.3, "centre": "Si2", "centre's_charge": 0.98, "centre's_neighbours": [{"atoms": "Si2–Ge3", "group": "GeH₃, which leaves", "length_ang": 2.427, "bond_order": 0.86, "charge": 0.11}, {"atoms": "Si2–O1", "group": "OH", "length_ang": 1.735, "bond_order": 0.62, "charge": -0.84, "hydrogen_bonds_accepted": 1, "angle_from_the_leaving_atom": 123}, {"atoms": "Si2–O5", "group": "O(O)", "length_ang": 1.846, "bond_order": 0.43, "charge": -0.55, "hydrogen_bonds_accepted": 1, "angle_from_the_leaving_atom": 84}, {"atoms": "Si2–H10", "group": "H", "length_ang": 1.495, "bond_order": 0.87, "charge": -0.21, "angle_from_the_leaving_atom": 120}, {"atoms": "Si2–H11", "group": "H", "length_ang": 1.546, "bond_order": 0.77, "charge": -0.29, "angle_from_the_leaving_atom": 90}]}, {"point": "saddle 2", "what": "Between the two ends of its descents, H17 moves from O6 to O1 and H19 moves from O7 to O6.", "unstable_mode_per_cm": "463i", "that_mode_mostly_changes": ["O6–H19", "O7–H19"], "free_energy_at_25_C_kJ_per_mol": {"ωB97M-V": 75.8, "PBE0-D3(BJ)": 69.8, "r²SCAN-D4": 57.0, "LC-ωPBE-D3(BJ)": 76.0, "ωB97M-V in C-PCM": 83.2}, "energy_without_thermal_terms_by_ωB97M-V_kJ_per_mol": 22.4, "note": "By ωB97M-V, with the thermal terms, it lies under a neighbouring minimum, and so is no barrier from that side.", "centre": "Si2", "centre's_charge": 0.92, "centre's_neighbours": [{"atoms": "Si2–Ge3", "group": "GeH₃, which leaves", "length_ang": 2.433, "bond_order": 0.87, "charge": 0.11}, {"atoms": "Si2–O1", "group": "OH", "length_ang": 1.817, "bond_order": 0.5, "charge": -0.89, "hydrogen_bonds_accepted": 1, "angle_from_the_leaving_atom": 93}, {"atoms": "Si2–O4", "group": "O(O)", "length_ang": 1.871, "bond_order": 0.45, "charge": -0.55, "hydrogen_bonds_accepted": 1, "angle_from_the_leaving_atom": 82}, {"atoms": "Si2–H10", "group": "H", "length_ang": 1.49, "bond_order": 0.9, "charge": -0.19, "angle_from_the_leaving_atom": 116}, {"atoms": "Si2–H11", "group": "H", "length_ang": 1.488, "bond_order": 0.89, "charge": -0.2, "angle_from_the_leaving_atom": 127}], "other_changing_bonds": [{"atoms": "O1–H17", "length_ang": 1.551, "bond_order": 0.19}, {"atoms": "O6–H17", "length_ang": 1.028, "bond_order": 0.65}, {"atoms": "O6–H19", "length_ang": 1.264, "bond_order": 0.37}, {"atoms": "O7–H19", "length_ang": 1.162, "bond_order": 0.47}]}, {"point": "intermediate 2", "what": "an adduct", "molecules": "GeSiH₈O₃ + 3 H₂O", "free_energy_at_25_C_kJ_per_mol": {"ωB97M-V": 37.3, "PBE0-D3(BJ)": 41.0, "r²SCAN-D4": 36.0, "LC-ωPBE-D3(BJ)": 41.4, "ωB97M-V in C-PCM": 35.0}, "energy_without_thermal_terms_by_ωB97M-V_kJ_per_mol": -15.4, "centre": "Si2", "centre's_charge": 0.84, "centre's_neighbours": [{"atoms": "Si2–Ge3", "group": "GeH₃, which leaves", "length_ang": 2.393, "bond_order": 0.96, "charge": 0.19}, {"atoms": "Si2–O1", "group": "OH₂", "length_ang": 2.299, "bond_order": 0.21, "charge": -0.74, "hydrogen_bonds_accepted": 0, "angle_from_the_leaving_atom": 85}, {"atoms": "Si2–O5", "group": "O(O)", "length_ang": 1.761, "bond_order": 0.57, "charge": -0.54, "hydrogen_bonds_accepted": 1, "angle_from_the_leaving_atom": 94}, {"atoms": "Si2–H10", "group": "H", "length_ang": 1.475, "bond_order": 0.92, "charge": -0.17, "angle_from_the_leaving_atom": 121}, {"atoms": "Si2–H11", "group": "H", "length_ang": 1.478, "bond_order": 0.92, "charge": -0.15, "angle_from_the_leaving_atom": 118}]}, {"point": "saddle 3", "what": "Between the two ends of its descents, Ge3–O5 forms, Si2–Ge3 breaks, O4–O5 breaks and H9 moves from O1 to O4.", "unstable_mode_per_cm": "448i", "that_mode_mostly_changes": ["O4–O5", "Ge3–O5"], "free_energy_at_25_C_kJ_per_mol": {"ωB97M-V": 89.5, "PBE0-D3(BJ)": 72.9, "r²SCAN-D4": 41.8, "LC-ωPBE-D3(BJ)": 108.4, "ωB97M-V in C-PCM": 84.0}, "energy_without_thermal_terms_by_ωB97M-V_kJ_per_mol": 38.0, "centre": "Si2", "centre's_charge": 1.02, "centre's_neighbours": [{"atoms": "Si2–Ge3", "group": "GeH₃, which leaves", "length_ang": 2.519, "bond_order": 0.69, "charge": 0.14}, {"atoms": "Si2–O1", "group": "OH₂", "length_ang": 1.879, "bond_order": 0.42, "charge": -0.72, "hydrogen_bonds_accepted": 0, "angle_from_the_leaving_atom": 164}, {"atoms": "Si2–O5", "group": "O(O)", "length_ang": 1.711, "bond_order": 0.66, "charge": -0.56, "hydrogen_bonds_accepted": 1, "angle_from_the_leaving_atom": 75}, {"atoms": "Si2–H10", "group": "H", "length_ang": 1.48, "bond_order": 0.89, "charge": -0.18, "angle_from_the_leaving_atom": 98}, {"atoms": "Si2–H11", "group": "H", "length_ang": 1.486, "bond_order": 0.86, "charge": -0.2, "angle_from_the_leaving_atom": 94}], "other_changing_bonds": [{"atoms": "Ge3–O5", "length_ang": 2.641, "bond_order": 0.14}, {"atoms": "O4–O5", "length_ang": 1.632, "bond_order": 0.81}]}, {"point": "the products' complex", "molecules": "GeSiH₆O₂ + 4 H₂O", "free_energy_at_25_C_kJ_per_mol": {"ωB97M-V": -445.6, "PBE0-D3(BJ)": -428.7, "r²SCAN-D4": -439.9, "LC-ωPBE-D3(BJ)": -437.6, "ωB97M-V in C-PCM": -440.9}, "energy_without_thermal_terms_by_ωB97M-V_kJ_per_mol": -504.5, "centre": "Si2", "centre's_charge": 1.36, "centre's_neighbours": [{"atoms": "Si2–Ge3", "group": "GeH₃(O), which leaves", "length_ang": 3.18, "bond_order": 0, "charge": 0.82}, {"atoms": "Si2–O1", "group": "OH", "length_ang": 1.64, "bond_order": 0.79, "charge": -0.94, "hydrogen_bonds_accepted": 0}, {"atoms": "Si2–O5", "group": "O(Ge)", "length_ang": 1.647, "bond_order": 0.75, "charge": -0.97, "hydrogen_bonds_accepted": 1}, {"atoms": "Si2–H10", "group": "H", "length_ang": 1.48, "bond_order": 0.88, "charge": -0.2}, {"atoms": "Si2–H11", "group": "H", "length_ang": 1.481, "bond_order": 0.87, "charge": -0.21}]}], "barrier": {"at_25_C_kJ_per_mol": {"ωB97M-V": 89.5, "PBE0-D3(BJ)": 79.6, "r²SCAN-D4": 65.3, "LC-ωPBE-D3(BJ)": 108.4, "ωB97M-V in C-PCM": 88.3}, "range_over_the_methods_kJ_per_mol": 43.1, "that_range_as_percent_of_ωB97M-V's_barrier": 48, "by_ωB97M-V_it_runs": "from the separate reactants to saddle 3", "its_parts_by_ωB97M-V_kJ_per_mol": {"energy_in_a_vacuum": -29.2, "the_continuum": 67.2, "zero_point_energy": 1.0, "thermal_enthalpy": -1.0, "minus_T_times_entropy": 51.5}, "the_same_rise_by_the_structures'_B3LYP-D4_kJ_per_mol": 76.2}, "rates": [{"celsius": 25, "barrier_by_ωB97M-V_kJ_per_mol": 89.5, "log10_of_the_rate_per_second_with_1_mol_per_L_of_etchant": {"ωB97M-V": -2.9, "PBE0-D3(BJ)": -1.2, "r²SCAN-D4": 1.4, "LC-ωPBE-D3(BJ)": -6.2, "ωB97M-V in C-PCM": -2.7}, "log10_of_the_dilute_rate_constant_from_the_separate_reactants_by_ωB97M-V_L_per_mol_s": -2.9}, {"celsius": 80, "barrier_by_ωB97M-V_kJ_per_mol": 99.4, "log10_of_the_rate_per_second_with_1_mol_per_L_of_etchant": {"ωB97M-V": -1.8, "PBE0-D3(BJ)": -0.6, "r²SCAN-D4": 1.6, "LC-ωPBE-D3(BJ)": -4.6, "ωB97M-V in C-PCM": -1.8}}], "net_reaction": {"about": "That bond's reaction with the neutral reagent, between separate molecules in the continuum with no explicit water, each at 1 mol/L but for water, which is pure. The path's own products may differ from these, as by taking up water. Against eight measured equilibria, ωB97M-V's net reactions are 28 kJ/mol (109%) too favourable for the four in which HF replaces a borate's OH, and 6 (47%) off on average for the rest.", "smiles": "OO + O[SiH2][GeH3] >> O + O[SiH2][O][GeH3]", "free_energy_at_25_C_kJ_per_mol": {"ωB97M-V": -461.5, "PBE0-D3(BJ)": -439.8, "r²SCAN-D4": -451.2, "LC-ωPBE-D3(BJ)": -454.2, "CCSD(T)": -468.3, "ωB97M-V in C-PCM": -458.6}, "energy_without_thermal_terms_by_ωB97M-V_kJ_per_mol": -477.4}, "other_saddles_or_held_points": {"about": "These are the structures' own B3LYP-D4 energies, with no thermal terms, above the reactants' complex. None is on the paths above.", "list": [{"between": ["the products' complex", "intermediate 1"], "is_a_saddle": true, "energy_kJ_per_mol": 75.4, "changing_bonds_ang": ["Si–Ge 2.52", "Ge–O 2.61", "O–O 1.66", "O–H 1.54", "O–H 1.03"]}, {"between": ["the reactants' complex", "intermediate 2"], "is_a_saddle": true, "energy_kJ_per_mol": 80.5, "changing_bonds_ang": ["O–H 1.54", "Si–O 1.88", "O–H 1.53", "O–H 1.03", "O–H 1.20", "O–H 1.03", "O–H 1.22"]}]}, "starts_in_the_search": 9109, "series": ["Si–GeH₃, with H or OH on the centre, in which what changes is the number of OH groups on the centre", "MH₂(OH)–M′H₃, in which what changes is the elements M and M′", "SiH₂(OH)–GeH₃ with each etchant"], "structures_ang": {"the separate cluster": ["O 0.333 -1.542 1.382", "Si -0.451 -0.952 0.032", "Ge 0.114 1.328 -0.421", "H 1.301 -1.498 1.406", "H -1.893 -1.094 0.346", "H -0.136 -1.789 -1.157", "H 1.632 1.480 -0.653", "H -0.284 2.247 0.753", "H -0.616 1.819 -1.689"], "the reactants' complex": ["O -0.141 1.412 -0.650", "Si -1.361 1.185 -1.755", "Ge -2.538 -0.869 -1.406", "O -0.662 -0.521 2.259", "O -0.319 0.848 1.972", "O 0.692 -1.937 0.417", "O 2.275 0.166 -0.404", "O 2.333 0.908 2.258", "H 0.656 0.898 2.202", "H -0.707 1.198 -3.086", "H -2.328 2.316 -1.698", "H -3.128 -0.940 0.017", "H -1.615 -2.093 -1.599", "H -3.701 -0.995 -2.414", "H -0.201 -1.037 1.535", "H -0.308 1.204 0.310", "H 2.685 0.191 2.809", "H 0.121 -2.190 -0.325", "H 1.494 0.700 -0.685", "H 2.924 0.221 -1.122", "H 2.496 0.623 1.329", "H 1.330 -1.288 0.037"], "saddle 1": ["O -1.854 -0.513 -1.623", "Si -1.455 -0.608 0.119", "Ge -0.759 1.705 0.243", "O -0.726 -0.981 1.855", "O -1.311 -0.238 2.954", "O 0.639 -0.406 -2.654", "O 2.412 -0.682 -0.769", "O 1.789 -0.480 1.561", "H -2.478 0.183 -1.880", "H -0.511 -1.718 -0.194", "H -2.831 -0.874 0.622", "H -1.871 2.679 -0.228", "H -0.338 2.200 1.656", "H 0.459 1.997 -0.668", "H 2.792 -1.566 -0.905", "H -0.895 0.643 2.884", "H -0.315 -0.407 -2.360", "H 0.773 0.453 -3.084", "H 2.068 -0.581 0.357", "H 1.675 -0.565 -1.466", "H 0.799 -0.681 1.741", "H 1.939 0.438 1.841"], "intermediate 1": ["O -1.023 1.302 0.621", "Si 0.387 0.918 1.557", "Ge 0.760 -1.275 2.526", "O 1.339 1.150 -1.039", "O 1.135 0.174 0.042", "O -0.153 -1.922 -1.058", "O -0.481 1.131 -3.106", "O -1.897 -0.067 -1.321", "H -1.725 1.706 1.153", "H 1.463 1.954 1.610", "H -0.326 1.364 2.855", "H 1.409 -1.094 3.926", "H -0.606 -1.961 2.806", "H 1.620 -2.339 1.793", "H 2.303 1.113 -1.162", "H 0.430 -1.233 -0.634", "H -1.342 -0.925 -1.226", "H -0.299 -2.592 -0.372", "H -0.225 0.565 -3.851", "H 0.290 1.123 -2.489", "H -1.593 0.507 -0.508", "H -1.466 0.402 -2.122"], "saddle 2": ["O -1.342 -0.359 -1.861", "Si -1.452 -0.061 -0.072", "Ge -0.051 -1.979 0.457", "O -1.273 0.249 1.763", "O -2.068 1.404 2.188", "O 1.060 0.336 -2.477", "O 2.414 0.526 -0.473", "O 1.254 1.265 1.723", "H -1.559 -1.257 -2.158", "H -2.922 -0.280 0.034", "H -1.010 1.334 -0.339", "H 0.856 -2.387 -0.732", "H 0.887 -1.843 1.681", "H -0.927 -3.229 0.748", "H 1.013 1.198 -2.922", "H -2.895 0.986 2.485", "H 0.092 0.045 -2.290", "H 1.917 0.824 0.371", "H 1.736 0.445 -1.414", "H 2.779 -0.356 -0.285", "H 1.167 2.230 1.763", "H 0.327 0.912 1.811"], "intermediate 2": ["O 0.353 -2.530 -0.008", "Si -0.019 -0.670 1.290", "Ge -2.003 -0.407 -0.022", "O 0.825 1.035 3.118", "O -0.279 0.823 2.188", "O 0.965 1.324 -2.050", "O 1.067 -1.409 -2.340", "O 0.041 2.721 0.161", "H 0.612 -2.200 -0.914", "H 1.311 -0.392 0.715", "H -0.033 -1.677 2.371", "H -1.662 -0.185 -1.508", "H -2.857 -1.690 0.077", "H -2.867 0.779 0.455", "H 0.391 0.893 3.979", "H -0.388 -3.142 -0.146", "H 1.820 1.739 -2.241", "H 0.633 1.787 -1.241", "H 1.982 -1.612 -2.588", "H 1.048 -0.428 -2.202", "H -0.107 2.147 0.946", "H -0.832 3.094 -0.039"], "saddle 3": ["O -0.015 0.120 2.081", "Si -1.325 0.340 0.753", "Ge -2.554 0.891 -1.376", "O 0.972 2.027 0.748", "O -0.368 1.520 -0.033", "O 1.240 0.282 -1.991", "O 2.270 -1.874 -0.646", "O 1.365 -2.011 1.882", "H 0.635 0.865 1.965", "H -2.362 0.802 1.703", "H -1.329 -1.127 0.512", "H -1.840 0.480 -2.690", "H -3.862 0.043 -1.324", "H -3.007 2.361 -1.564", "H 0.688 2.939 0.941", "H 1.709 -1.997 0.945", "H 0.638 -0.007 -2.693", "H 0.666 0.777 -1.368", "H 3.233 -1.770 -0.685", "H 0.814 -2.807 1.945", "H 1.906 -1.092 -1.134", "H 0.525 -0.761 2.028"], "the products' complex": ["O -0.720 0.045 2.336", "Si -1.766 -0.532 1.212", "Ge -1.948 1.935 -0.785", "O 1.637 -2.518 0.122", "O -1.604 0.215 -0.246", "O 0.524 -0.740 -1.687", "O 2.005 1.350 -0.600", "O 1.860 -0.237 1.701", "H 1.261 -1.985 -0.618", "H -3.119 -0.290 1.762", "H -1.530 -1.970 0.947", "H -1.986 1.838 -2.312", "H -3.297 2.315 -0.159", "H -0.790 2.799 -0.266", "H 2.476 -2.863 -0.216", "H 1.974 0.411 0.966", "H 0.324 -0.915 -2.619", "H -0.325 -0.458 -1.271", "H 1.517 0.668 -1.115", "H 1.865 -1.106 1.236", "H 1.383 2.091 -0.531", "H 0.259 -0.053 2.143"]}, "run_times": ["search by a learned potential (OrbMol-v2) plus a model of solvation, 2 runs (13 to 22 atoms): 121 to 1,190 s each on 16 vCPUs (AMD EPYC).", "convergence of saddles, with the descents to their ends, by B3LYP-D4 in C-PCM water, in PySCF, 6 runs (22 atoms): 367 to 861 s each on 8 vCPUs (AMD EPYC, Intel Xeon).", "relaxation of the lowest candidates by B3LYP-D4 in C-PCM water, in PySCF, 4 runs (22 atoms): 237 to 331 s each on 8 vCPUs (AMD EPYC, Intel Xeon).", "vibrations by B3LYP-D4 in C-PCM water, in PySCF, 7 runs (22 atoms): 414 to 568 s each on 16 vCPUs (AMD EPYC).", "search by a learned potential (OrbMol-v2) plus a model of solvation, 4 runs (3 to 10 atoms): 10 to 257 s each on 4 vCPUs (AMD EPYC).", "relaxation of the lowest candidates by B3LYP-D4 in C-PCM water, in PySCF, 5 runs (3 to 13 atoms): 17 to 144 s each on 4 vCPUs (AMD EPYC).", "vibrations by B3LYP-D4 in C-PCM water, in PySCF, 5 runs (3 to 13 atoms): 7 to 184 s each on 4 vCPUs (AMD EPYC, Intel Xeon).", "def2-TZVPD single points in PySCF, in four functionals in SMD water, and in ωB97M-V also in C-PCM and a vacuum, 12 runs (3 to 22 atoms): 18 to 590 s each on 4 vCPUs (AMD EPYC, Intel Xeon)."]}